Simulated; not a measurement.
{"formula": "CrNiSb2", "space_group": "P-3m1", "property": "magnetic ground state among collinear orders", "method": {"name": "r²SCAN", "program": "dft", "known_error": "On metals of V to Ni other than oxides and halides in our tests, it told rightly whether a magnet has a net moment or is an antiferromagnet in 82 of 96, made strong magnets' net moments 14% too large on average, and gave moments to 13 of 22 that have no magnetic order. Its competing phases and elements may have used any of our builds. Put on one zero, their energies agreed within 0.13 meV per atom in nine of ten, but about one magnetic run in fifty ended in another state."}, "notes": ["The moments are spins alone, and a site's is that within a sphere whose radius is about 0.4 of its atom's shortest bond.", "The values with spin–orbit coupling rest on a further run, with no atom moved and the spins started along c. All the others leave it out.", "r²SCAN puts the magnetic metals Cr, Fe and Co too low in energy beside many of their compounds, so one that has been made can seem unstable, most of all where that element is among its competing phases.", "Plain r²SCAN's moments in the antiferromagnetic metals that we tested were about right where the measured ones are large, but 1 to 2 μB too high where those are about 2 μB or less. Plain r²SCAN also gives moments, small or large, to many metals that have no magnetic order."], "caution": "Some of these results are doubtful; see the notes after them.", "values": {"magnetic_order": "antiferromagnetic", "kind_of_order_is_decided_in_this_method": true, "net_moment_μB_per_formula_unit": 0.0, "site_moments_μB": {"Cr": [3.46, -3.46], "Sb": [0.1, -0.1]}, "with_spin_orbit": {"sizes_of_spin_moments_μB": {"Cr": 3.46}}, "without_it_on_the_same_k_points": {"sizes_of_spin_moments_μB": {"Cr": 3.46}}, "list_of_orders": [{"order": "the ground state's order (spins opposed in none of the Cr–Cr pairs at 4.03 Å, all at 5.48 Å and none at 6.98 Å)", "energy_meV_per_magnetic_atom": -10.0}, {"order": "spins opposed in none of the Cr–Cr pairs at 4.03 Å, half at 5.48 Å and none at 6.98 Å", "energy_meV_per_magnetic_atom": -3.9}, {"order": "parallel spins", "energy_meV_per_magnetic_atom": 0}, {"order": "spins opposed in 2/3 of the Cr–Cr pairs at 4.03 Å, all at 5.48 Å and 1/3 at 6.98 Å", "energy_meV_per_magnetic_atom": 79}]}, "structure": {"cell": {"a": 4.026, "c": 5.478}, "sites": [["Cr", "1a", 0, 0, 0], ["Ni", "1b", 0, 0, 0.5], ["Sb", "2d", "1/3", "2/3", 0.2815]], "relaxed_in": "r²SCAN", "starting_structure": "a calculated one from the Alexandria database"}, "ground_state": {"method": "r²SCAN", "program": "dft", "energy_above_hull_meV_per_atom": 44}, "notes_on_the_results": {"notes": ["By their coarse meshes of k-points, the list's energies can be several meV off.", "Spins are parallel out to 4.03 Å, and opposed in all of the Cr–Cr pairs at 5.48 Å and in all at 6.80 Å. The spins form alternating (001) layers, 5.5 Å apart.", "This is the lowest state found from eight collinear starts. The list's distances and energies, per Cr, are from rougher runs with fewer k-points, on the structure relaxed from parallel spins. With the two compared states relaxed and with the full k-points, this state lies 22 meV per Cr below parallel spins. The list leaves out further states, from +90 up."]}}